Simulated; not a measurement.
{"formula": "RbNa2NbO4", "space_group": "I-42m", "property": "spin–orbit splittings at the band edges", "method": {"name": "r²SCAN with spin–orbit coupling", "program": "dft", "known_error": "In our tests on 11 semiconductors with no atom heavier than tellurium, r²SCAN's split-off energies were typically 5% under the measured ones (in Carrier and Wei, arXiv:cond-mat/0403409), while its gaps are usually too narrow, and its spin splittings have had only one test against measurement (Sakano et al., arXiv:1205.3005)."}, "notes": ["The bands, and so the gap, were made self-consistent with spin–orbit coupling, with no atom moved.", "Coordinates of k are in the reciprocal axes of the conventional cell.", "The remaining notes are on the crystal's structure and ground state.", "In a wide-gap oxide of Ti, V, Nb, Ta, Mo or W, the gap in r²SCAN is typically 0 to 15% below the measured edge of absorption, by our tests."], "structure": {"cell": {"a": 5.923, "c": 7.642}, "sites": [["Rb", "2a", 0, 0, 0], ["Na", "4d", 0, 0.5, 0.25], ["Nb", "2b", 0, 0, 0.5], ["O", "8i", 0.1814, 0.1814, 0.3603]], "relaxed_in": "r²SCAN", "starting_structure": "a calculated one from the Alexandria database"}, "values": {"r²SCAN_gap_without_the_coupling_eV": 4.77, "r²SCAN_gap_with_the_coupling_eV": 4.77, "valence_top_at": "near k = (0.17, 0, 1)", "conduction_bottom_at": "Γ", "valence_spin_splitting_meV": 8, "valence_spin_splitting_coefficient_α_eV_Å": "under 0.05", "conduction_spin_splitting_meV": 0, "conduction_spin_splitting_coefficient_α_eV_Å": "under 0.05"}, "ground_state": {"method": "r²SCAN", "program": "dft", "energy_above_hull_meV_per_atom": 20, "magnetic_order": "none"}, "notes_on_the_results": {"notes": ["Without the coupling, neither edge is a threefold level that lies clear of the other bands, so no split-off energy is given.", "Spins at the valence edge: the band's two branches lie 8.1 meV apart. The edge lies 0.177 Å⁻¹ from the zone-boundary point k = (0, 0, 1), where time reversal makes them meet, and 3.3 meV higher than the band there. Near that point they have no splitting that is linear in k, or one with a coefficient under 0.05 eV Å. The fit gives about 0.048, which is too small to be resolved here.", "Spins at the conduction edge: the band's two branches lie within 1 meV of each other. Near Γ they have no splitting that is linear in k, or one with a coefficient under 0.05 eV Å."]}, "run_times": {"this_property": ["r²SCAN+SOC single point with band energies (8 atoms, 75 k-points, with a search for the band edges over many further k-points): 19 s on 16 vCPUs (Intel Xeon)."]}}